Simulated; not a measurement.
{"formula": "La3YTi4O14", "space_group": "R-3m", "property": "surface energy and band edges", "of": {"face": "(1 1 -2 0)", "termination": "half a plane of La2Ti2, with 4 O at 0.37 Å beneath it as cut"}, "method": {"name": "r²SCAN on a slab", "program": "dft"}, "notes": ["The cut leaves half of one plane on each side, and a face that ends in a whole plane can have very different values.", "The cut breaks 15.9 La–O (2.28 to 2.60 Å), 7.9 Ti–O (1.98 Å) and 5.3 Y–O (2.56 Å) bonds per nm², for the two new faces together.", "The slab is bare and stoichiometric. A learned potential (PET-OMat) chose its cut and starting positions, from which r²SCAN relaxed it, with its middle held.", "The remaining notes are on the crystal's structure and ground state.", "In a wide-gap oxide of Ti, V, Nb, Ta, Mo or W, the gap in r²SCAN is typically 0 to 15% below the measured edge of absorption, by our tests."], "caution": "Some of these results are doubtful; see the notes after them.", "structure": {"cell": {"a": 7.314, "c": 17.926}, "sites": [["La", "9d", 0.5, 0, 0.5], ["Y", "3a", 0, 0, 0], ["Ti", "3b", 0, 0, 0.5], ["Ti", "9e", 0.5, 0, 0], ["O", "6c", 0, 0, 0.1188], ["O", "18h", 0.1321, 0.8679, 0.441], ["O", "18h", 0.134, 0.866, 0.6902]], "relaxed_in": "r²SCAN", "starting_structure": "a calculated one from the Materials Project", "slab": {"atoms": 110, "thickness_A": 18.3, "surface_cell": {"a": 7.32, "b": 10.35, "gamma": 90.0}}}, "values": {"surface_energy_J_per_m2": null, "ionisation_energy_eV": null, "electron_affinity_eV": null}, "ground_state": {"method": "r²SCAN", "program": "dft", "energy_above_hull_meV_per_atom": 50, "magnetic_order": "none"}, "notes_on_the_results": {"notes": ["More than 3.5 Å below the face, neighbouring atoms move 0.6 Å against each other as the slab relaxes, so it may no longer be a piece of this crystal. So its figures are unreliable, and none is given as a value."], "on_the_method": {"known_error": "None applies, since it gives no value."}}, "run_times": {"this_property": ["The learned potential PET-OMat, first guess at the structure, which DFT may not use (22 atoms): 15 s on 4 vCPUs (AMD EPYC).", "The learned potential PET-OMat, screening and relaxations of candidate slabs, 6 runs (at most 128 atoms): from 93 s (1 face) to 6.6 min (12 faces) on 16 vCPUs, summing to 18 min.", "r²SCAN single point, 21 runs: from 16 s (22 atoms, 66 k-points) to 5.2 min (110 atoms, 48 k-points, cell with vacuum) on 16 vCPUs, summing to 37 min.", "r²SCAN single point, 4 runs (176 atoms, 32 k-points, cell with vacuum): 7.5 to 8.2 min each on 32 vCPUs (AMD EPYC), summing to 31 min.", "r²SCAN single point, 5 runs (22 atoms): from 11 s (45 k-points) to 26 s (99 k-points) on 4 vCPUs (Intel Xeon), summing to 82 s.", "r²SCAN relaxation in a fixed cell, 2 runs (6 k-points, cell with vacuum): 45 s (66 atoms, 7 steps) and 2.2 min (110 atoms, 14 steps) on 16 vCPUs (AMD EPYC).", "r²SCAN single point with band energies (110 atoms, 6 k-points, bands at 17 k-points, cell with vacuum): 1.8 min on 16 vCPUs (AMD EPYC).", "r²SCAN single point with band energies (22 atoms, 3×3×3 k-mesh, bands at 1 k-point): 5 s on 4 vCPUs (Intel Xeon).", "HSE06 single point with band energies (22 atoms, 3×3×3 k-mesh, bands at 5 k-points): 31 s on 16 vCPUs (AMD EPYC).", "Together these used 33 vCPU-hours.", "These runs were for 9 cuts of its faces together."]}}